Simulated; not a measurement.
{"material": "CuZn on 6H-SiC(000-1)", "family": "contacts to silicon carbide", "design": {"semiconductor": "6H-SiC", "face": "(000-1)", "contact": "CuZn"}, "name": "CuZn on 6H-SiC(000-1)", "semiconductor": "6H-SiC", "semiconductor_face": "(000-1)", "contact": "CuZn", "contact_structure": "relaxed from COD 9008814", "contact_space_group": "Pm-3m", "spin": "none, so any magnetic order is left out", "terminating_element": null, "segregated_element": null, "method": "Periodic cells of alternating semiconductor and contact, each with two interfaces and its own orientation of the contact, which takes the strain. The learned potential PET-MAD chose each cell's endings and arrangement. Our DFT code then relaxed all but the semiconductor's middle in r²SCAN (PAW, 480 eV). A barrier joins r²SCAN's Fermi level to the bulk's HSE06 band edges through the electrostatic potential in that middle, with spin–orbit coupling in the valence edge. It is the named face's, and the interface energy is the mean of that face's and the opposite one's. The interface energy is against the bulk semiconductor and the strained contact, whose strain energy is the learned potential's, at the chemical potentials given, which are in the middle of any range that is left free, and against the pure element for any added atoms. That with no reservoir has each cell at the potentials that favour it least, of those that the two crystals allow. A relaxation has settled once its forces are under 0.12 eV/Å and the next step promises under 0.03 eV, or once they are under 0.35 eV/Å and two steps have gained under 0.03 eV.", "check_against_measurements": {"summary": "This method failed its comparison with measurements on such contacts. Against 8 published barriers of cleanly laid or reacted contacts on bare 6H-SiC, it was 0.39 eV off (root mean square), and 0.18 eV too high on average. Seven more, on oxygen-covered 3C-SiC, were 0.71 eV too low. Over all 15, the difference between two contacts was 0.51 eV off, which is worse than the 0.41 eV of predicting none, and had the right sign in only 12 of 23 pairs that differ by 0.2 eV or more. Most compounds, and interface energies, are unchecked. The calculated gaps are 0.11 to 0.14 eV under the measured ones in Hara's thesis (Kyoto University). So these values are this method's, and aren't known to be a real contact's.", "properties": {}}, "notes": ["with one cell, the barrier is that of the arrangement found, and another search could give a different one", "on this polar face the barrier is rough, as the potential's slope in the semiconductor's middle is followed in a straight line to the face", "every interface is clean and at 0 K; the search lets the outer 3 to 4 Å of each crystal mix, which for a reactive metal can take up most or all of the contact, as that may be only 11 Å thick", "the search is short and can miss the lowest arrangement, and the barriers have no image lowering or band bending", "the k-mesh is shifted to leave out the zone's centre, so states at a band's very edge aren't sampled; a negative barrier means that the Fermi level lies in the band, and its size is rough", "VASP supplied the band edges' small steps from the k-mesh to the true extrema, and the spin–orbit shift", "the search could add or remove outer atoms, so the element that meets the contact needn't be the one that usually ends this face"], "caution": "Some of these results are doubtful; see the notes after them.", "electron_barrier_eV": 2.58, "hole_barrier_eV": 0.33, "hse06_band_gap_eV": 2.91, "interface_energy_J_per_m2": 2.31, "interface_energy_with_no_reservoir_J_per_m2": 2.36, "values_are": "means over the cells", "cells_without_a_result": 0, "barrier_standard_error_eV": 0.27, "barrier_standard_error_is": "from the 0.27 eV by which such a contact's cells usually scatter", "chemical_potentials_against_the_elements_eV": {"Si": -0.36, "C": -0.36, "Cu": -0.11, "Zn": -0.11}, "cells": [{"contact_face": "(111)", "contact_strains_percent": [-1.4, -1.4], "area_angstrom2": 57.4, "formula": "C63Cu24Si63Zn27", "electron_barrier_eV": 2.58, "hole_barrier_eV": 0.33, "interface_energy_J_per_m2": 2.31, "rough_electron_barrier_at_the_opposite_face_eV": 0.94, "k_mesh": [4, 4, 1], "largest_force_eV_per_angstrom": 0.056, "relaxation_settled": true, "thickest_mixed_layer_angstrom": 0.0, "contact_atoms": 51, "contact_atoms_over_3.6_angstrom_from_the_semiconductors": 35, "structure_from_the_learned_potential": {"lattice_angstrom": [[6.153, 5.329, 0.0], [-7.692, 2.664, 0.0], [-0.683, -2.582, 34.536]], "species": ["Zn", "Zn", "Zn", "Zn", "Cu", "Cu", "Cu", "Cu", "Zn", "Zn", "Zn", "Zn", "Cu", "Si", "Si", "Si", "Si", "Si", "Si", "Si", "C", "C", "C", "C", "C", "C", "C", "Si", "Si", "Si", "Si", "Si", "Si", "Si", "C", "C", "C", "C", "C", "C", "C", "Si", "Si", "Si", "Si", "Si", "Si", "Si", "C", "C", "C", "C", "C", "C", "C", "Si", "Si", "Si", "Si", "Si", "Si", "Si", "C", "C", "C", "C", "C", "C", "C", "Si", "Si", "Si", "Si", "Si", "Si", "Si", "C", "C", "C", "C", "C", "C", "C", "Si", "Si", "Si", "Si", "Si", "Si", "Si", "C", "C", "C", "C", "C", "C", "C", "Si", "Si", "Si", "Si", "Si", "Si", "Si", "C", "C", "C", "C", "C", "C", "C", "Si", "Si", "Si", "Si", "Si", "Si", "Si", "C", "C", "C", "C", "C", "C", "C", "Si", "Si", "Si", "Si", "Si", "Si", "Si", "C", "C", "C", "C", "C", "C", "C", "Cu", "Zn", "Zn", "Zn", "Cu", "Cu", "Zn", "Zn", "Zn", "Zn", "Cu", "Cu", "Cu", "Cu", "Zn", "Zn", "Zn", "Zn", "Cu", "Cu", "Cu", "Cu", "Zn", "Zn", "Zn", "Zn", "Cu", "Cu", "Cu", "Cu", "Zn", "Zn", "Zn", "Zn", "Cu", "Cu", "Cu", "Cu"], "cartesian_positions_angstrom": [[1.646, 6.492, -14.52], [-1.512, 3.505, -14.039], [5.434, 5.162, -14.324], [2.273, 2.185, -14.015], [-3.031, 5.429, -13.907], [-2.451, 1.451, -13.021], [0.957, 4.205, -13.581], [-6.265, 2.349, -13.042], [0.045, 1.847, -12.806], [-3.93, 3.392, -12.639], [3.379, 4.352, -12.541], [-0.991, 5.437, -12.487], [1.516, 6.099, -12.062], [-0.03, 7.132, -10.428], [-4.608, 4.406, -10.406], [4.583, 4.444, -10.4], [-1.523, 4.464, -10.365], [1.53, 4.418, -10.378], [-3.038, 1.784, -10.429], [0.003, 1.773, -10.418], [1.54, 6.232, -9.776], [-1.553, 6.247, -9.75], [3.06, 3.524, -9.756], [-3.054, 3.55, -9.764], [-6.152, 3.556, -9.763], [-1.534, 0.887, -9.766], [0.002, 3.549, -9.758], [-1.541, 6.228, -7.864], [-6.154, 3.551, -7.872], [3.071, 3.546, -7.862], [0.004, 3.553, -7.865], [-1.538, 0.892, -7.874], [-3.071, 3.551, -7.868], [1.541, 6.221, -7.873], [-3.077, 5.329, -7.252], [3.076, 5.329, -7.258], [-4.612, 2.664, -7.255], [0.002, 5.335, -7.256], [1.538, 2.66, -7.248], [-0.002, 0.005, -7.248], [-1.536, 2.666, -7.251], [-4.614, 2.663, -5.35], [-3.075, 5.329, -5.35], [-1.536, 2.667, -5.352], [0.005, 5.332, -5.351], [-0.0, 0.003, -5.35], [1.54, 2.663, -5.35], [3.076, 5.33, -5.353], [-6.152, 3.552, -4.723], [3.078, 3.554, -4.724], [-3.077, 3.552, -4.724], [-1.536, 6.217, -4.725], [-1.54, 0.89, -4.724], [0.002, 3.554, -4.724], [1.541, 6.217, -4.724], [-6.153, 3.553, -2.831], [3.077, 3.553, -2.831], [-3.077, 3.553, -2.831], [-1.538, 6.217, -2.831], [-1.538, 0.888, -2.831], [0.0, 3.553, -2.831], [1.538, 6.217, -2.831], [0.0, 1.776, -2.204], [1.538, 4.441, -2.204], [-4.615, 4.441, -2.204], [4.615, 4.441, -2.204], [-3.077, 1.776, -2.204], [-1.538, 4.441, -2.204], [0.0, 7.105, -2.204], [0.0, 1.776, -0.317], [1.538, 4.441, -0.317], [-4.615, 4.441, -0.317], [4.615, 4.441, -0.317], [-3.077, 1.776, -0.317], [-1.538, 4.441, -0.317], [0.0, 7.105, -0.317], [-4.615, 2.664, 0.307], [-3.077, 5.329, 0.307], [-1.538, 2.664, 0.307], [0.0, 5.329, 0.307], [0.0, 0.0, 0.307], [1.538, 2.664, 0.307], [3.077, 5.329, 0.307], [-4.615, 2.664, 2.2], [-3.077, 5.329, 2.2], [-1.538, 2.664, 2.2], [0.0, 5.329, 2.2], [0.0, 0.0, 2.2], [1.538, 2.664, 2.2], [3.077, 5.329, 2.2], [0.0, 1.776, 2.831], [1.538, 4.441, 2.831], [-4.615, 4.441, 2.831], [4.615, 4.441, 2.831], [-3.077, 1.776, 2.831], [-1.538, 4.441, 2.831], [0.0, 7.105, 2.831], [0.002, 1.775, 4.729], [1.537, 4.439, 4.73], [-4.617, 4.438, 4.73], [4.612, 4.439, 4.731], [-3.076, 1.771, 4.73], [-1.538, 4.437, 4.73], [-0.002, 7.104, 4.73], [-6.154, 3.55, 5.352], [3.072, 3.548, 5.348], [-3.078, 3.547, 5.342], [-1.542, 6.216, 5.347], [-1.533, 0.887, 5.349], [0.0, 3.55, 5.348], [1.536, 6.216, 5.348], [-3.079, 3.549, 7.247], [-1.545, 6.218, 7.252], [-6.155, 3.548, 7.262], [-1.53, 0.883, 7.258], [3.069, 3.538, 7.254], [-0.006, 3.545, 7.252], [1.54, 6.217, 7.255], [3.083, 5.316, 7.831], [-0.009, 5.326, 7.839], [1.525, 2.655, 7.875], [-1.546, 2.663, 7.855], [-3.078, 5.32, 7.856], [-4.613, 2.669, 7.862], [-1.531, 7.986, 7.885], [3.092, 5.318, 9.737], [0.007, 5.332, 9.748], [-3.073, 5.313, 9.776], [1.523, 2.644, 9.817], [-1.541, 2.671, 9.783], [-4.614, 2.676, 9.802], [-1.515, 7.992, 9.841], [3.08, 3.548, 10.299], [1.554, 6.202, 10.248], [-1.543, 0.895, 10.312], [-0.006, 3.563, 10.362], [-3.074, 3.553, 10.398], [-1.542, 6.187, 10.408], [-6.135, 3.544, 10.458], [-0.708, 4.468, 12.027], [2.943, 3.182, 12.205], [1.609, 6.186, 12.162], [-1.505, 1.07, 12.256], [-2.083, 6.588, 12.314], [-5.874, 3.297, 12.519], [-3.121, 3.597, 12.484], [0.452, 2.627, 13.121], [-0.252, 6.316, 13.835], [3.412, 5.026, 13.867], [-4.03, 1.93, 14.128], [-1.258, 3.932, 14.391], [-0.236, 0.321, 14.156], [2.648, 2.5, 14.435], [-2.656, 5.952, 14.806], [1.172, 4.535, 14.943], [-5.815, 2.98, 15.424], [-1.958, 1.666, 15.402], [0.393, 2.291, 15.723], [-3.404, 3.714, 15.697], [3.356, 4.582, 16.306], [-0.508, 5.923, 16.309], [2.536, 2.285, 17.018], [-1.28, 3.61, 17.03], [-0.422, -0.064, 16.666], [-4.258, 1.258, 16.598], [-2.135, 1.234, 17.979], [-5.959, 2.537, 17.978], [1.088, 4.291, 17.504], [-2.76, 5.598, 17.453], [0.263, 1.911, 18.326], [-3.562, 3.266, 18.211], [3.256, 4.226, 18.833], [-0.66, 5.572, 18.868], [-4.393, 0.89, 19.193], [-0.525, -0.384, 19.212], [-1.439, 3.229, 19.612], [2.425, 1.874, 19.542]]}, "structure_relaxed_in_r2scan": {"lattice_angstrom": [[6.153, 5.329, 0.0], [-7.692, 2.664, 0.0], [-0.683, -2.565, 34.466]], "species": ["Zn", "Zn", "Zn", "Zn", "Cu", "Cu", "Cu", "Cu", "Zn", "Zn", "Zn", "Zn", "Cu", "Si", "Si", "Si", "Si", "Si", "Si", "Si", "C", "C", "C", "C", "C", "C", "C", "Si", "Si", "Si", "Si", "Si", "Si", "Si", "C", "C", "C", "C", "C", "C", "C", "Si", "Si", "Si", "Si", "Si", "Si", "Si", "C", "C", "C", "C", "C", "C", "C", "Si", "Si", "Si", "Si", "Si", "Si", "Si", "C", "C", "C", "C", "C", "C", "C", "Si", "Si", "Si", "Si", "Si", "Si", "Si", "C", "C", "C", "C", "C", "C", "C", "Si", "Si", "Si", "Si", "Si", "Si", "Si", "C", "C", "C", "C", "C", "C", "C", "Si", "Si", "Si", "Si", "Si", "Si", "Si", "C", "C", "C", "C", "C", "C", "C", "Si", "Si", "Si", "Si", "Si", "Si", "Si", "C", "C", "C", "C", "C", "C", "C", "Si", "Si", "Si", "Si", "Si", "Si", "Si", "C", "C", "C", "C", "C", "C", "C", "Cu", "Zn", "Zn", "Zn", "Cu", "Cu", "Zn", "Zn", "Zn", "Zn", "Cu", "Cu", "Cu", "Cu", "Zn", "Zn", "Zn", "Zn", "Cu", "Cu", "Cu", "Cu", "Zn", "Zn", "Zn", "Zn", "Cu", "Cu", "Cu", "Cu", "Zn", "Zn", "Zn", "Zn", "Cu", "Cu", "Cu", "Cu"], "cartesian_positions_angstrom": [[1.633, 6.476, -14.508], [-1.49, 3.532, -13.995], [5.428, 5.155, -14.274], [2.282, 2.215, -13.979], [-3.02, 5.441, -13.817], [-2.464, 1.489, -13.04], [0.966, 4.199, -13.557], [-6.264, 2.351, -13.019], [0.046, 1.851, -12.806], [-3.951, 3.406, -12.624], [3.395, 4.408, -12.537], [-0.937, 5.436, -12.483], [1.532, 6.118, -12.045], [-0.04, 7.134, -10.436], [-4.607, 4.402, -10.413], [4.573, 4.437, -10.409], [-1.521, 4.473, -10.374], [1.535, 4.415, -10.379], [-3.031, 1.777, -10.425], [0.002, 1.767, -10.43], [1.54, 6.232, -9.784], [-1.564, 6.249, -9.75], [3.056, 3.512, -9.757], [-3.047, 3.548, -9.78], [-6.152, 3.555, -9.771], [-1.53, 0.881, -9.77], [-0.003, 3.547, -9.775], [-1.548, 6.231, -7.864], [-6.154, 3.551, -7.876], [3.066, 3.534, -7.862], [-0.001, 3.549, -7.872], [-1.536, 0.885, -7.875], [-3.066, 3.549, -7.871], [1.539, 6.22, -7.874], [-3.078, 5.324, -7.255], [3.074, 5.322, -7.264], [-4.611, 2.665, -7.261], [-0.002, 5.332, -7.265], [1.531, 2.658, -7.246], [0.0, 0.006, -7.245], [-1.536, 2.66, -7.253], [-4.614, 2.664, -5.353], [-3.077, 5.326, -5.35], [-1.538, 2.662, -5.351], [-0.001, 5.329, -5.355], [0.0, 0.002, -5.348], [1.536, 2.661, -5.348], [3.076, 5.326, -5.355], [-6.152, 3.551, -4.726], [3.076, 3.551, -4.728], [-3.076, 3.551, -4.728], [-1.539, 6.216, -4.729], [-1.54, 0.887, -4.727], [-0.001, 3.553, -4.728], [1.538, 6.216, -4.731], [-6.153, 3.553, -2.831], [3.077, 3.553, -2.831], [-3.077, 3.553, -2.831], [-1.538, 6.217, -2.831], [-1.538, 0.888, -2.831], [0.0, 3.553, -2.831], [1.538, 6.217, -2.831], [0.0, 1.776, -2.204], [1.538, 4.441, -2.204], [-4.615, 4.441, -2.204], [4.615, 4.441, -2.204], [-3.077, 1.776, -2.204], [-1.538, 4.441, -2.204], [0.0, 7.105, -2.204], [0.0, 1.776, -0.317], [1.538, 4.441, -0.317], [-4.615, 4.441, -0.317], [4.615, 4.441, -0.317], [-3.077, 1.776, -0.317], [-1.538, 4.441, -0.317], [0.0, 7.105, -0.317], [-4.615, 2.664, 0.307], [-3.077, 5.329, 0.307], [-1.538, 2.664, 0.307], [0.0, 5.329, 0.307], [0.0, 0.0, 0.307], [1.538, 2.664, 0.307], [3.077, 5.329, 0.307], [-4.615, 2.664, 2.2], [-3.077, 5.329, 2.2], [-1.538, 2.664, 2.2], [0.0, 5.329, 2.2], [0.0, 0.0, 2.2], [1.538, 2.664, 2.2], [3.077, 5.329, 2.2], [0.0, 1.776, 2.831], [1.538, 4.441, 2.831], [-4.615, 4.441, 2.831], [4.615, 4.441, 2.831], [-3.077, 1.776, 2.831], [-1.538, 4.441, 2.831], [0.0, 7.105, 2.831], [0.001, 1.772, 4.727], [1.538, 4.438, 4.728], [-4.617, 4.435, 4.727], [4.612, 4.437, 4.728], [-3.074, 1.773, 4.727], [-1.539, 4.439, 4.727], [-0.001, 7.103, 4.728], [-6.155, 3.548, 5.353], [3.073, 3.543, 5.348], [-3.077, 3.548, 5.344], [-1.541, 6.217, 5.347], [-1.533, 0.884, 5.35], [-0.0, 3.548, 5.344], [1.539, 6.216, 5.346], [-3.079, 3.546, 7.241], [-1.542, 6.214, 7.245], [-6.154, 3.542, 7.258], [-1.529, 0.877, 7.252], [3.073, 3.537, 7.248], [-0.005, 3.544, 7.241], [1.544, 6.217, 7.244], [3.085, 5.315, 7.833], [-0.006, 5.323, 7.835], [1.524, 2.652, 7.873], [-1.544, 2.66, 7.855], [-3.074, 5.314, 7.857], [-4.612, 2.666, 7.872], [-1.529, 7.98, 7.894], [3.091, 5.315, 9.73], [0.008, 5.329, 9.73], [-3.072, 5.304, 9.768], [1.524, 2.64, 9.8], [-1.541, 2.663, 9.77], [-4.613, 2.659, 9.802], [-1.517, 7.982, 9.841], [3.082, 3.543, 10.292], [1.551, 6.19, 10.254], [-1.542, 0.891, 10.322], [-0.007, 3.558, 10.353], [-3.073, 3.541, 10.404], [-1.543, 6.175, 10.402], [-6.134, 3.539, 10.448], [-0.733, 4.5, 12.019], [2.916, 3.127, 12.184], [1.638, 6.039, 12.166], [-1.561, 1.14, 12.271], [-2.141, 6.584, 12.292], [-5.893, 3.307, 12.507], [-3.145, 3.612, 12.5], [0.44, 2.65, 13.082], [-0.277, 6.337, 13.78], [3.425, 4.978, 13.85], [-4.061, 1.862, 14.113], [-1.223, 3.976, 14.421], [-0.258, 0.308, 14.136], [2.653, 2.537, 14.446], [-2.645, 5.962, 14.846], [1.187, 4.568, 14.944], [-5.818, 2.984, 15.371], [-1.952, 1.674, 15.336], [0.4, 2.306, 15.667], [-3.405, 3.695, 15.621], [3.384, 4.616, 16.303], [-0.501, 5.964, 16.304], [2.547, 2.296, 16.989], [-1.273, 3.626, 16.998], [-0.41, -0.032, 16.654], [-4.249, 1.278, 16.61], [-2.13, 1.281, 17.957], [-5.95, 2.558, 17.964], [1.105, 4.312, 17.461], [-2.749, 5.606, 17.446], [0.27, 1.937, 18.301], [-3.564, 3.284, 18.201], [3.268, 4.253, 18.825], [-0.646, 5.609, 18.877], [-4.373, 0.916, 19.193], [-0.521, -0.354, 19.163], [-1.444, 3.275, 19.557], [2.441, 1.917, 19.494]]}}], "notes_on_the_results": {"notes": ["at hole barriers under 0.48 eV the Fermi level is inside r²SCAN's own valence band, whose holes may hold the barrier up"]}, "run_times": ["structure search with the learned potential PET-MAD (177 atoms): 1,046 s on 16 vCPUs (AMD EPYC).", "r²SCAN relaxation in our DFT code (177 atoms): 122 s on 16 vCPUs (Intel Xeon).", "r²SCAN single point in our DFT code (177 atoms): 853 s on 16 vCPUs (Intel Xeon)."]}